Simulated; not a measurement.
{"formula": "Ba2CaGa2", "space_group": "R-3m", "property": "plasma frequency and Fermi velocity", "method": {"name": "r²SCAN", "program": "The DFT code and BoltzTraP2 26.3.1", "known_error": "In our tests on 28 metals, its plasma frequencies missed the measured ones by 13% in the median and were mostly too high, most of all in the magnets Fe and FeSn, at 1.7 and 2.6 times the measured."}, "notes": ["BoltzTraP2 interpolated the bands from 366 irreducible k-points. The sums over the Fermi surface are at 300 K, without spin–orbit coupling. The plasma frequency is Drude's, unscreened. All electrons are taken to have one mean free path λ, which isn't calculated. Correlations that make electrons heavier are left out."], "values": {"plasma_frequency_eV": 2.25, "rms_fermi_velocity_1e5_m_per_s": 3.86, "resistivity_times_mean_free_path_1e-16_ohm_m2": 38.9, "lowest_plasma_frequency_eV": 1.93, "highest_plasma_frequency_eV": 2.78, "resistivity_times_mean_free_path_along_best_axis_1e-16_ohm_m2": 26.7, "resistivity_times_mean_free_path_along_worst_axis_1e-16_ohm_m2": 50.5}, "structure": {"cell": {"a": 5.769, "c": 17.786}, "sites": [["Ba", "6c", 0, 0, 0.2317], ["Ca", "3a", 0, 0, 0], ["Ga", "6c", 0, 0, 0.4295]], "relaxed_in": "r²SCAN", "starting_structure": "a calculated one from the Alexandria database"}, "ground_state": {"method": "r²SCAN", "program": "dft", "energy_above_hull_meV_per_atom": 49, "magnetic_order": "none"}, "notes_on_the_results": {"notes": ["The plasma frequency is 1.93 eV in the ab plane and 2.78 along c, with a root mean square of 2.25. On their own k-mesh, these sums have 0.44 states per eV and atom at the Fermi level.", "The resistivity times λ is 50.5 × 10⁻¹⁶ Ω m² in the ab plane and 26.7 along c, with a harmonic mean of 38.9."]}, "run_times": {"this_property": ["r²SCAN single point with band energies, 2 runs (5 atoms, 320 k-points): 8 s (bands at 55 k-points) and 16 s (bands at 165 k-points) on 4 vCPUs (AMD EPYC).", "r²SCAN single point with band energies, 3 runs (5 atoms, 320 k-points): from 8 s (bands at 366 k-points) to 11 s (bands at 320 k-points) on 16 vCPUs (AMD EPYC), summing to 30 s.", "BoltzTraP2, band interpolation and Boltzmann transport, 3 runs (5 atoms): from 2 s (4 bands, 55 irreducible k-points) to 5 s (5 bands, 366 irreducible k-points) on 4 vCPUs (AMD EPYC), summing to 9 s.", "Together these used 10 vCPU-minutes."]}}